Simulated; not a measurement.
{"formula": "LiF", "space_group": "Fm-3m", "property": "relaxed structure and ground state", "method": {"name": "SCAN", "program": "VASP 6.6.1", "in_general": "The crystal is relaxed with density functional theory in VASP, a plane-wave PAW code, using SCAN, a meta-GGA functional, with spin. DFT starts from a learned potential's guess (PET-MAD or PET-OMat) where that lies near the starting structure, and from the starting structure too where the guess goes far. A few collinear magnetic orders are tried wherever a moment survives, and the relaxation keeps the starting symmetry unless such an order lowers it. All this is at 0 K, for perfectly ordered crystals, without zero-point energy, spin–orbit coupling, a Hubbard U or long-range dispersion forces. VASP gives the energies, forces and stresses, and our own optimiser moves the atoms and the cell, with the stress corrected for the finite cutoff."}, "values": {"volume_Å3_per_atom": 7.92, "density_g_per_cm3": 2.72, "formation_energy_eV_per_atom": -3.206, "band_gap_eV": 10.3, "least_direct_gap_eV": 10.3, "magnetic_order": "none"}, "structure": {"cell": {"a": 3.986}, "sites": [["Li", "4a", 0, 0, 0], ["F", "4b", 0.5, 0.5, 0.5]], "relaxed_in": "SCAN", "starting_structure": "a measured one from the Crystallography Open Database", "before_relaxation": {"space_group": "Fm-3m", "cell": {"a": 4.028}, "sites": [["Li", "4a", 0, 0, 0], ["F", "4b", 0.5, 0.5, 0.5]]}}, "measured": ["Measured at an unlisted temperature: a = 4.028 Å (Ott, Zeitschrift für Kristallographie, 1926; COD 1010990). Cells that old were often given in kX units, and so may be 0.2% too short. The relaxed volume is 3.1% smaller."], "notes_on_the_results": {"notes": ["Relaxed LiF: space group Fm-3m, 2 atoms in the primitive cell, 7.92 Å³ per atom, 2.72 g/cm³", "Neighbours: Li has 6 F at 1.99 Å [LiF₆ octahedron]. F has 6 Li at 1.99 Å. The shortest Li–Li distance is 2.82 Å.", "Formation energy: −3.206 eV per atom, from bcc Li (space group Im-3m) and F₂ molecules.", "Magnetism: no moments survive from a start with parallel spins.", "Band gap (SCAN): 10.30 eV, direct, at Γ."]}, "run_times": {"this_calculation": ["VASP, SCAN single point, 2 runs (2 atoms): 14 s (7×7×7 k-mesh, spin-polarised, light settings) and 25 s (11×11×11 k-mesh) on 4 vCPUs.", "The learned potential PET-OMat, finite-difference Hessian to precondition DFT's relaxation (2 atoms): 8 s on 4 vCPUs (Intel Xeon).", "VASP, SCAN relaxation (2 atoms, 7×7×7 k-mesh, 3 steps): 41 s on 4 vCPUs (AMD EPYC).", "VASP, SCAN single point with band energies (2 atoms, 8×8×8 k-mesh, bands at 141 k-points): 41 s on 4 vCPUs (Intel Xeon).", "Together these used 8.6 vCPU-minutes."]}}